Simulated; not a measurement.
{"formula": "K2Pd(NO3)4", "space_group": "P2_1/c", "property": "orbital make-up of the electronic states", "method": {"name": "r²SCAN, with Löwdin's projections of the states", "program": "our DFT code", "known_error": "In our tests on 61 crystals, our DFT code and VASP agreed within 0.05 eV on a centre and 1 point on a share nine times in ten, but another choice of orbitals often changes a share by 10 to 60% of itself, and typically moves a centre by 0.1 eV, or by 0.3 for an early metal's d and 0.7 for a metal's p."}, "notes": ["Our DFT code projects the states on free atoms' orbitals, made orthogonal by Löwdin's method, and our own script averages over energy, so counts and shares are approximate.", "A shell's centre is the mean energy of the middle 80% of its filled states, over all its element's atoms, and its marks are the means around their 10% and 90% points. Its count includes its share of the bonds, so a formally empty shell has one too.", "What a shell has below the lowest energy that is counted, as in the 2s bands of N, O and F, is left out, so its count can be short.", "Energies are from the valence-band top, and states are counted down to −12 eV, or −17 for K 3p. A shell may have gaps between its marks, so its centre is a mean and needn't be a level. Weight in a distant band can pull a mark far out, and the centre too.", "The shares of the highest filled and the lowest empty state are means over any states that are degenerate with them. Those within 0.3 eV can differ, since a flatter band nearby can outweigh that state.", "The rest of the states lies in shells that aren't named, such as most elements' outer s, or in no orbital, as between the atoms. Most metals' empty p shells aren't projected on, so their neighbours' counts and shares take in part of that weight.", "The remaining notes are on the crystal's structure and ground state.", "In our tests on compounds of Rh, Ir, Pd, Pt or Au with oxygen or a halogen, the gap in r²SCAN was typically 30 to 50% narrower than HSE06's, which may itself be too wide."], "structure": {"cell": {"a": 7.917, "b": 7.527, "c": 9.535, "beta": 99.78}, "sites": [["K", "4e", 0.3495, 0.0672, 0.6677], ["Pd", "2a", 0, 0, 0], ["N", "4e", 0.185, 0.0467, 0.2831], ["N", "4e", 0.3239, 0.6451, 0.4656], ["O", "4e", 0.0906, 0.5715, 0.8106], ["O", "4e", 0.1616, 0.1195, 0.1566], ["O", "4e", 0.2018, 0.5426, 0.402], ["O", "4e", 0.3076, 0.1072, 0.3681], ["O", "4e", 0.3131, 0.7133, 0.5804], ["O", "4e", 0.4463, 0.6656, 0.4024]], "relaxed_in": "r²SCAN", "starting_structure": "a calculated one from the Materials Project"}, "values": {"filled_shells": {"K 3p": {"electrons_per_atom": 6.0, "centre_eV": -12.04, "lower_mark_eV": -12.2, "upper_mark_eV": -11.7}, "Pd 4d": {"electrons_per_atom": 8.6, "centre_eV": -1.52, "lower_mark_eV": -5.2, "upper_mark_eV": -0.1}, "N 2p": {"electrons_per_atom": 1.8, "centre_eV": -8.58, "lower_mark_eV": -9.1, "upper_mark_eV": -8.0}, "O 2p": {"electrons_per_atom": 4.4, "centre_eV": -4.06, "lower_mark_eV": -9.1, "upper_mark_eV": -1.4}}, "shares_within_0.3_eV_of_the_valence_band_top_percent": {"Pd 4d": 61, "O 2p": 32, "the rest": 7}, "shares_within_0.3_eV_of_the_conduction_band_bottom_percent": {"Pd 4d": 53, "O 2p": 38, "N 2p": 2, "the rest": 7}, "shares_of_the_highest_filled_state_percent": {"Pd 4d": 61, "O 2p": 32, "the rest": 7}, "shares_of_the_lowest_empty_state_percent": {"Pd 4d": 53, "O 2p": 37, "N 2p": 2, "the rest": 8}}, "ground_state": {"method": "r²SCAN", "program": "our DFT code", "energy_above_hull_meV_per_atom": 0, "magnetic_order": "none"}, "notes_on_the_results": {"notes": ["The highest energy at which K 3p holds most of the states is −11.94 eV, and the next band begins 0.55 eV above that."]}, "run_times": {"this_property": ["Our DFT code, r²SCAN single point with density of states (38 atoms, 48 k-points, 336-point k-mesh for the density of states): 57 s on 16 vCPUs (AMD EPYC)."]}}